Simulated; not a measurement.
{"material": "amorphous Al₂Hf₂O₇ on Si", "family": "amorphous insulators on silicon, germanium and other cubic channels", "design": {"channel": "Si", "host": "Al", "guest": "Hf", "share": 0.5, "nitrogen": 0}, "what": "one periodic stack of amorphous Al₂Hf₂O₇ and Si(001), with two interfaces", "formula": "Al22Hf22O93Si88", "method": "A stack is periodic, with two abrupt interfaces on Si(001), and has no native oxide, interlayer, hydrogen or fixed charge. The insulator has just enough extra anions to take the electrons of the faces' cut bonds. The insulator was melted and quenched between the faces by the learned potential PET-MAD, with every mass set to 25 u, under restraints that keep the channel whole, its back bonds free of anions, the anions apart and the film unpolarised. Then r²SCAN relaxed it for up to about eight steps at one k-point, with the channel's inner planes held, and lined up the two sides by the potentials at their atoms. The insulator's edges are medians over 6 cells of the glass alone, which PET-MAD quenched and r²SCAN relaxed. They are from PBE0 with 1/ε∞ of exact exchange, in one snapshot of PET-MAD's zero-point and 300 K vibrations. The channel's edges are HSE06's at r²SCAN's lattice, with the valence edge raised as spin–orbit coupling raises r²SCAN's. The code is our DFT code, but for the channel's lattice and spin–orbit shift and the glass's ε∞, which are VASP's.", "check_against_measurements": {"summary": "This method failed its check, against internal photoemission from one group on 12 channels and photoemission from seven groups on silicon. Between channels, a change in the insulator's conduction edge over the channel's valence edge was 0.68 eV off (root mean square), where 0.5 was allowed and predicting no change gives 0.70. A change of insulator was 0.69 eV off for electrons, against 0.64, and 0.87 for holes, against 0.92. Without silica, both were about twice as far off as predicting no change. Against internal photoemission, the conduction edges of insulators other than silica lay 0.5 eV too low on silicon, on average, and 0.5 eV too high on germanium. Barriers for holes were 0.7 eV too high on average, and Al₂O₃'s and HfO₂'s on silicon 0.9 to 2.3 eV too high. Nine of the alloy channels weren't compared, SiGe among them. The channel's gap, which the barrier for electrons subtracts, is unchecked, as are the density, the permittivity and the bonds.", "properties": {}}, "caveats": ["The potential feels no long-range field, and it sets where the ions near the interface end up, and so the interface's dipole. Melting eight pairs again in r²SCAN moved their mean barriers by up to 0.7 eV, and the standard errors leave that out.", "A stack has a gap if r²SCAN gives it over 0.3 eV at its one k-point. The others are averaged in, and the mean is unsound if they are the majority.", "By our own rule, a cell is partly crystallised if its cations' strongest Bragg peak is over half a perfect crystal's. Glassy ones have 0.15 to 0.4 of it, and some lie between.", "The hybrid's gaps of these glasses can miss those of real films by about 2 eV either way. Silica's is 9.9 eV against a measured 8.9 (Afanas'ev and Stesmans, 2000)."], "against_photoemission": "In this design's mean, the insulator's conduction edge over the channel's valence edge is 0.53 eV below one group's measured value, and the barrier for holes is 1.50 eV above one group's measured value.", "this_stack": {"electron_barrier_ev": 1.649, "hole_barrier_ev": null, "r2scan_gap_at_one_k_point_ev": 1.108}, "mean_of_all_stacks": {"electron_barrier_ev": 1.531, "hole_barrier_ev": null, "percent_with_a_gap": 100.0}, "partly_crystallised": false, "strongest_bragg_peak_of_the_cations": 0.166, "mean_atom_of_the_channel_faces": {"bonds_to_insulator_anions": 2.0, "bonds_to_insulator_cations": 0.0, "bonds_along_the_face": 0.0, "share_with_under_four_bonds": 0.0}, "largest_force_left_ev_angstrom": 0.075, "quench_ps": 13.8, "structure_from_learned_potential": {"lattice_angstrom": [[10.88, 0.0, 0.0], [0.0, 10.88, 0.0], [0.0, 0.0, 31.052]], "sites_fractional": [["Si", 0.0239, 0.0155, 0.4349], ["Si", 0.2346, 0.224, 0.4346], ["Si", 0.0324, 0.5228, 0.4477], ["Si", 0.2246, 0.7464, 0.4379], ["Si", 0.5235, 0.0401, 0.4407], ["Si", 0.7379, 0.2411, 0.4322], ["Si", 0.5283, 0.529, 0.4404], ["Si", 0.7328, 0.741, 0.4427], ["Si", 0.1299, 0.3825, 0.3983], ["Si", 0.3798, 0.1255, 0.3921], ["Si", 0.1211, 0.8731, 0.3894], ["Si", 0.3755, 0.631, 0.3987], ["Si", 0.6244, 0.3844, 0.3932], ["Si", 0.8772, 0.1238, 0.3932], ["Si", 0.6238, 0.8812, 0.3985], ["Si", 0.8784, 0.6249, 0.4013], ["Si", 0.003, 0.2558, 0.352], ["Si", 0.2532, 0.999, 0.3493], ["Si", 0.9938, 0.7448, 0.3506], ["Si", 0.2544, 0.5039, 0.3526], ["Si", 0.5015, 0.2555, 0.3498], ["Si", 0.7497, 0.9983, 0.3511], ["Si", 0.4992, 0.7551, 0.3529], ["Si", 0.7566, 0.5045, 0.3518], ["Si", 0.125, 0.125, 0.3066], ["Si", 0.375, 0.375, 0.3066], ["Si", 0.125, 0.625, 0.3066], ["Si", 0.375, 0.875, 0.3066], ["Si", 0.625, 0.125, 0.3066], ["Si", 0.875, 0.375, 0.3066], ["Si", 0.625, 0.625, 0.3066], ["Si", 0.875, 0.875, 0.3066], ["Si", 0.0, 0.0, 0.2628], ["Si", 0.25, 0.25, 0.2628], ["Si", 0.0, 0.5, 0.2628], ["Si", 0.25, 0.75, 0.2628], ["Si", 0.5, 0.0, 0.2628], ["Si", 0.75, 0.25, 0.2628], ["Si", 0.5, 0.5, 0.2628], ["Si", 0.75, 0.75, 0.2628], ["Si", 0.125, 0.375, 0.219], ["Si", 0.375, 0.125, 0.219], ["Si", 0.125, 0.875, 0.219], ["Si", 0.375, 0.625, 0.219], ["Si", 0.625, 0.375, 0.219], ["Si", 0.875, 0.125, 0.219], ["Si", 0.625, 0.875, 0.219], ["Si", 0.875, 0.625, 0.219], ["Si", 0.0, 0.25, 0.1752], ["Si", 0.25, 0.0, 0.1752], ["Si", 0.0, 0.75, 0.1752], ["Si", 0.25, 0.5, 0.1752], ["Si", 0.5, 0.25, 0.1752], ["Si", 0.75, 0.0, 0.1752], ["Si", 0.5, 0.75, 0.1752], ["Si", 0.75, 0.5, 0.1752], ["Si", 0.125, 0.125, 0.1314], ["Si", 0.375, 0.375, 0.1314], ["Si", 0.125, 0.625, 0.1314], ["Si", 0.375, 0.875, 0.1314], ["Si", 0.625, 0.125, 0.1314], ["Si", 0.875, 0.375, 0.1314], ["Si", 0.625, 0.625, 0.1314], ["Si", 0.875, 0.875, 0.1314], ["Si", 0.0038, 0.9924, 0.0861], ["Si", 0.2507, 0.2525, 0.0874], ["Si", 0.9943, 0.5028, 0.0867], ["Si", 0.249, 0.7513, 0.086], ["Si", 0.4947, 0.0041, 0.0893], ["Si", 0.7572, 0.2478, 0.0881], ["Si", 0.4944, 0.503, 0.0867], ["Si", 0.7551, 0.7491, 0.0884], ["Si", 0.1178, 0.373, 0.0449], ["Si", 0.3785, 0.1307, 0.0432], ["Si", 0.1289, 0.8715, 0.0382], ["Si", 0.3671, 0.6273, 0.0399], ["Si", 0.634, 0.3812, 0.048], ["Si", 0.8792, 0.118, 0.0434], ["Si", 0.6287, 0.8822, 0.0506], ["Si", 0.875, 0.6302, 0.0402], ["Si", 0.0275, 0.2172, 0.0017], ["Si", 0.2447, 0.0196, 0.9977], ["Si", 0.0068, 0.7397, 0.9921], ["Si", 0.2057, 0.52, 0.9998], ["Si", 0.5287, 0.2456, 0.0052], ["Si", 0.7222, 0.0235, 0.003], ["Si", 0.53, 0.742, 0.007], ["Si", 0.7241, 0.5229, 0.9998], ["O", 0.5723, 0.6632, 0.8187], ["O", 0.5178, 0.1359, 0.6695], ["Al", 0.8067, 0.107, 0.857], ["O", 0.7634, 0.0659, 0.6324], ["Hf", 0.1016, 0.6086, 0.6344], ["Al", 0.5025, 0.2867, 0.6879], ["O", 0.1258, 0.1239, 0.4437], ["O", 0.3468, 0.2524, 0.8987], ["O", 0.7831, 0.8017, 0.4864], ["O", 0.311, 0.2252, 0.6318], ["Al", 0.4085, 0.5013, 0.5325], ["Hf", 0.6438, 0.9765, 0.6773], ["Al", 0.0187, 0.3864, 0.5496], ["O", 0.9494, 0.5259, 0.6694], ["O", 0.6228, 0.6322, 0.9925], ["Hf", 0.6086, 0.8386, 0.8309], ["O", 0.3478, 0.3232, 0.7138], ["Hf", 0.4063, 0.4322, 0.9201], ["Hf", 0.809, 0.6502, 0.6611], ["Al", 0.6764, 0.5913, 0.5674], ["O", 0.4733, 0.9124, 0.7978], ["Hf", 0.3795, 0.069, 0.8945], ["O", 0.1387, 0.1228, 0.9876], ["Al", 0.4163, 0.0785, 0.6273], ["Al", 0.5316, 0.5476, 0.6317], ["Al", 0.2139, 0.2212, 0.7411], ["O", 0.9665, 0.261, 0.958], ["Hf", 0.2748, 0.1894, 0.5407], ["O", 0.2838, 0.9119, 0.8728], ["O", 0.7412, 0.0655, 0.7322], ["O", 0.6628, 0.2132, 0.5459], ["O", 0.969, 0.7436, 0.6314], ["O", 0.6921, 0.5544, 0.6254], ["Al", 0.0574, 0.1346, 0.8225], ["O", 0.1228, 0.6456, 0.4624], ["O", 0.4737, 0.0323, 0.4899], ["O", 0.9792, 0.6311, 0.764], ["O", 0.8019, 0.3035, 0.4732], ["Al", 0.1248, 0.6187, 0.5288], ["O", 0.9422, 0.8301, 0.856], ["O", 0.9037, 0.0417, 0.8946], ["O", 0.4106, 0.6128, 0.9268], ["O", 0.6815, 0.9886, 0.544], ["Hf", 0.3608, 0.7855, 0.9208], ["O", 0.5496, 0.0541, 0.9087], ["O", 0.7695, 0.8006, 0.7916], ["Hf", 0.7572, 0.4313, 0.8904], ["Hf", 0.8366, 0.9654, 0.7743], ["Al", 0.3493, 0.455, 0.7531], ["O", 0.744, 0.9488, 0.958], ["O", 0.4356, 0.11, 0.5713], ["O", 0.2323, 0.7463, 0.6293], ["O", 0.4979, 0.8368, 0.8845], ["Hf", 0.2676, 0.2944, 0.8407], ["Al", 0.3593, 0.3697, 0.6093], ["O", 0.1919, 0.0116, 0.5477], ["Hf", 0.1166, 0.5463, 0.9024], ["O", 0.3432, 0.12, 0.8318], ["Hf", 0.0307, 0.4784, 0.7295], ["O", 0.6264, 0.1368, 0.9921], ["O", 0.5639, 0.4394, 0.8783], ["O", 0.1209, 0.9903, 0.8189], ["Al", 0.7571, 0.3357, 0.5253], ["O", 0.2872, 0.0837, 0.7423], ["O", 0.7222, 0.8374, 0.8893], ["O", 0.2751, 0.5802, 0.5321], ["O", 0.9526, 0.7997, 0.9483], ["O", 0.896, 0.3654, 0.7468], ["Hf", 0.3057, 0.9676, 0.79], ["O", 0.4865, 0.3965, 0.6443], ["O", 0.4819, 0.4715, 0.4847], ["O", 0.0291, 0.9805, 0.6367], ["O", 0.8877, 0.9362, 0.5706], ["O", 0.5095, 0.5645, 0.5749], ["O", 0.1371, 0.6274, 0.6991], ["O", 0.6361, 0.1394, 0.4483], ["O", 0.7075, 0.6312, 0.7118], ["O", 0.7514, 0.4716, 0.9516], ["Al", 0.7727, 0.8528, 0.5389], ["O", 0.0525, 0.5328, 0.5757], ["O", 0.6243, 0.3179, 0.7208], ["Hf", 0.3775, 0.8262, 0.6669], ["O", 0.4764, 0.5544, 0.7494], ["O", 0.1119, 0.2886, 0.703], ["O", 0.7836, 0.5586, 0.8472], ["O", 0.7759, 0.8442, 0.6636], ["O", 0.9003, 0.1306, 0.8057], ["O", 0.6886, 0.3549, 0.8067], ["O", 0.7332, 0.7363, 0.5731], ["Al", 0.5546, 0.6727, 0.7182], ["O", 0.7117, 0.0138, 0.8254], ["Hf", 0.8916, 0.6772, 0.8197], ["O", 0.0559, 0.6314, 0.8487], ["Hf", 0.5618, 0.4869, 0.8132], ["O", 0.0085, 0.9532, 0.482], ["O", 0.1358, 0.2827, 0.5597], ["O", 0.8881, 0.285, 0.5576], ["Hf", 0.805, 0.1089, 0.5742], ["O", 0.2361, 0.4541, 0.9535], ["O", 0.5065, 0.8294, 0.9643], ["Al", 0.1395, 0.8999, 0.5089], ["O", 0.3988, 0.3874, 0.8033], ["O", 0.3061, 0.9754, 0.9514], ["O", 0.6287, 0.6358, 0.4533], ["O", 0.2902, 0.9756, 0.6355], ["O", 0.2756, 0.8452, 0.7195], ["O", 0.2915, 0.247, 0.4821], ["O", 0.1487, 0.2385, 0.7917], ["Hf", 0.1518, 0.9018, 0.6017], ["Al", 0.9718, 0.2697, 0.9034], ["Al", 0.5571, 0.0874, 0.534], ["Hf", 0.7554, 0.2641, 0.7576], ["O", 0.2531, 0.4589, 0.8724], ["O", 0.5105, 0.9324, 0.6351], ["O", 0.2561, 0.8408, 0.4763], ["O", 0.0961, 0.6157, 0.9781], ["O", 0.8164, 0.2577, 0.8801], ["O", 0.107, 0.7791, 0.5465], ["O", 0.5427, 0.8379, 0.7105], ["O", 0.2076, 0.7833, 0.7968], ["O", 0.9653, 0.4371, 0.8991], ["O", 0.4684, 0.6534, 0.6673], ["Al", 0.8946, 0.8976, 0.628], ["O", 0.4824, 0.3349, 0.9665], ["O", 0.0246, 0.4785, 0.4991], ["O", 0.7356, 0.486, 0.5344], ["O", 0.1934, 0.4671, 0.7593], ["O", 0.2364, 0.4521, 0.6362], ["O", 0.1861, 0.7237, 0.9079], ["O", 0.0924, 0.2234, 0.8691], ["Al", 0.6111, 0.9075, 0.9242], ["Hf", 0.1284, 0.8203, 0.8536], ["Al", 0.867, 0.889, 0.9094], ["O", 0.9829, 0.8901, 0.7459], ["Hf", 0.1177, 0.7682, 0.7407], ["Al", 0.2269, 0.3193, 0.6677], ["O", 0.3813, 0.3529, 0.5559]]}, "structure_after_r2scan": {"lattice_angstrom": [[10.88, 0.0, 0.0], [0.0, 10.88, 0.0], [0.0, 0.0, 31.052]], "sites_fractional": [["Si", 0.0265, 0.0108, 0.4339], ["Si", 0.2321, 0.2219, 0.4325], ["Si", 0.0304, 0.518, 0.4449], ["Si", 0.226, 0.7389, 0.4353], ["Si", 0.5186, 0.0396, 0.4391], ["Si", 0.7378, 0.2347, 0.4313], ["Si", 0.5288, 0.5231, 0.4394], ["Si", 0.7301, 0.7363, 0.44], ["Si", 0.127, 0.3786, 0.3966], ["Si", 0.3774, 0.1247, 0.3906], ["Si", 0.1228, 0.8699, 0.3883], ["Si", 0.3769, 0.6253, 0.3977], ["Si", 0.6258, 0.3802, 0.3929], ["Si", 0.8776, 0.1185, 0.3931], ["Si", 0.6202, 0.8791, 0.3981], ["Si", 0.8768, 0.622, 0.4002], ["Si", 0.0005, 0.2519, 0.3512], ["Si", 0.2521, 0.9976, 0.3483], ["Si", 0.993, 0.7435, 0.3499], ["Si", 0.2528, 0.5018, 0.3517], ["Si", 0.5014, 0.2545, 0.3492], ["Si", 0.7476, 0.9962, 0.3508], ["Si", 0.4983, 0.7529, 0.3521], ["Si", 0.7551, 0.5024, 0.351], ["Si", 0.125, 0.125, 0.3066], ["Si", 0.375, 0.375, 0.3066], ["Si", 0.125, 0.625, 0.3066], ["Si", 0.375, 0.875, 0.3066], ["Si", 0.625, 0.125, 0.3066], ["Si", 0.875, 0.375, 0.3066], ["Si", 0.625, 0.625, 0.3066], ["Si", 0.875, 0.875, 0.3066], ["Si", 0.0, 0.0, 0.2628], ["Si", 0.25, 0.25, 0.2628], ["Si", 0.0, 0.5, 0.2628], ["Si", 0.25, 0.75, 0.2628], ["Si", 0.5, 0.0, 0.2628], ["Si", 0.75, 0.25, 0.2628], ["Si", 0.5, 0.5, 0.2628], ["Si", 0.75, 0.75, 0.2628], ["Si", 0.125, 0.375, 0.219], ["Si", 0.375, 0.125, 0.219], ["Si", 0.125, 0.875, 0.219], ["Si", 0.375, 0.625, 0.219], ["Si", 0.625, 0.375, 0.219], ["Si", 0.875, 0.125, 0.219], ["Si", 0.625, 0.875, 0.219], ["Si", 0.875, 0.625, 0.219], ["Si", 0.0, 0.25, 0.1752], ["Si", 0.25, 0.0, 0.1752], ["Si", 0.0, 0.75, 0.1752], ["Si", 0.25, 0.5, 0.1752], ["Si", 0.5, 0.25, 0.1752], ["Si", 0.75, 0.0, 0.1752], ["Si", 0.5, 0.75, 0.1752], ["Si", 0.75, 0.5, 0.1752], ["Si", 0.125, 0.125, 0.1314], ["Si", 0.375, 0.375, 0.1314], ["Si", 0.125, 0.625, 0.1314], ["Si", 0.375, 0.875, 0.1314], ["Si", 0.625, 0.125, 0.1314], ["Si", 0.875, 0.375, 0.1314], ["Si", 0.625, 0.625, 0.1314], ["Si", 0.875, 0.875, 0.1314], ["Si", 0.0021, 0.9927, 0.0862], ["Si", 0.2513, 0.2515, 0.0873], ["Si", 0.9948, 0.5022, 0.087], ["Si", 0.2486, 0.7505, 0.0861], ["Si", 0.4948, 0.004, 0.0892], ["Si", 0.7568, 0.2473, 0.088], ["Si", 0.4948, 0.502, 0.0868], ["Si", 0.7547, 0.7496, 0.0884], ["Si", 0.116, 0.3705, 0.045], ["Si", 0.3774, 0.1286, 0.0425], ["Si", 0.126, 0.8696, 0.0386], ["Si", 0.3651, 0.6253, 0.0396], ["Si", 0.6331, 0.3794, 0.0477], ["Si", 0.8758, 0.1154, 0.0429], ["Si", 0.6276, 0.8816, 0.0502], ["Si", 0.8743, 0.6291, 0.0403], ["Si", 0.0241, 0.2157, 0.0019], ["Si", 0.2389, 0.0179, 0.9986], ["Si", 0.0066, 0.7369, 0.9923], ["Si", 0.2045, 0.5165, 0.0001], ["Si", 0.5296, 0.2421, 0.005], ["Si", 0.7194, 0.0202, 0.0013], ["Si", 0.5281, 0.7398, 0.0077], ["Si", 0.7228, 0.5234, 0.0005], ["O", 0.5777, 0.6563, 0.8103], ["O", 0.5135, 0.1158, 0.6697], ["Al", 0.8056, 0.1028, 0.8566], ["O", 0.7518, 0.0613, 0.6308], ["Hf", 0.1033, 0.587, 0.6328], ["Al", 0.5027, 0.268, 0.6865], ["O", 0.1261, 0.1205, 0.445], ["O", 0.3446, 0.2531, 0.8992], ["O", 0.7834, 0.7988, 0.483], ["O", 0.3096, 0.2059, 0.6322], ["Al", 0.4059, 0.4836, 0.5309], ["Hf", 0.6471, 0.9605, 0.6753], ["Al", 0.019, 0.3696, 0.5462], ["O", 0.9497, 0.5025, 0.6687], ["O", 0.6231, 0.6336, 0.9915], ["Hf", 0.6107, 0.8279, 0.8299], ["O", 0.3495, 0.3031, 0.7141], ["Hf", 0.4061, 0.4291, 0.9207], ["Hf", 0.8103, 0.6282, 0.6609], ["Al", 0.6706, 0.5795, 0.5652], ["O", 0.4765, 0.909, 0.7987], ["Hf", 0.3683, 0.0683, 0.8975], ["O", 0.1353, 0.1221, 0.9864], ["Al", 0.4171, 0.0605, 0.6261], ["Al", 0.532, 0.5272, 0.6303], ["Al", 0.2103, 0.204, 0.7425], ["O", 0.9607, 0.2597, 0.9584], ["Hf", 0.2768, 0.1729, 0.5352], ["O", 0.2934, 0.9057, 0.8712], ["O", 0.7465, 0.0486, 0.7315], ["O", 0.6591, 0.2058, 0.5453], ["O", 0.9621, 0.7122, 0.6262], ["O", 0.692, 0.5423, 0.6234], ["Al", 0.0557, 0.1316, 0.8245], ["O", 0.1238, 0.6378, 0.4588], ["O", 0.4634, 0.0368, 0.4884], ["O", 0.9819, 0.6173, 0.765], ["O", 0.8023, 0.2941, 0.4728], ["Al", 0.1229, 0.6016, 0.5269], ["O", 0.941, 0.8252, 0.8548], ["O", 0.9032, 0.0372, 0.8939], ["O", 0.4056, 0.6071, 0.93], ["O", 0.6763, 0.9822, 0.5403], ["Hf", 0.3637, 0.7797, 0.9206], ["O", 0.5356, 0.0294, 0.9061], ["O", 0.774, 0.7929, 0.791], ["Hf", 0.756, 0.4289, 0.8914], ["Hf", 0.8438, 0.9563, 0.7752], ["Al", 0.3518, 0.4379, 0.7521], ["O", 0.7409, 0.9433, 0.9563], ["O", 0.4336, 0.097, 0.5705], ["O", 0.2342, 0.7234, 0.6261], ["O", 0.5053, 0.7994, 0.8833], ["Hf", 0.2645, 0.294, 0.8414], ["Al", 0.3565, 0.3476, 0.608], ["O", 0.1949, 0.9945, 0.5453], ["Hf", 0.1171, 0.5437, 0.9042], ["O", 0.3386, 0.1182, 0.8339], ["Hf", 0.03, 0.4656, 0.7292], ["O", 0.6258, 0.1344, 0.9888], ["O", 0.5634, 0.4383, 0.8778], ["O", 0.1186, 0.9874, 0.8237], ["Al", 0.7565, 0.3246, 0.5248], ["O", 0.2771, 0.0639, 0.7454], ["O", 0.7248, 0.8287, 0.8882], ["O", 0.2732, 0.5631, 0.53], ["O", 0.9539, 0.7952, 0.9476], ["O", 0.895, 0.3526, 0.7464], ["Hf", 0.3074, 0.9622, 0.7962], ["O", 0.4852, 0.3763, 0.6425], ["O", 0.4848, 0.4625, 0.4837], ["O", 0.0308, 0.9481, 0.6329], ["O", 0.877, 0.9217, 0.5686], ["O", 0.506, 0.5449, 0.5739], ["O", 0.1282, 0.6165, 0.6975], ["O", 0.6336, 0.1353, 0.4478], ["O", 0.71, 0.6147, 0.7116], ["O", 0.7506, 0.472, 0.952], ["Al", 0.762, 0.8441, 0.5355], ["O", 0.0554, 0.5116, 0.574], ["O", 0.6306, 0.3001, 0.7161], ["Hf", 0.3826, 0.8054, 0.6648], ["O", 0.4789, 0.534, 0.7472], ["O", 0.112, 0.271, 0.7036], ["O", 0.7809, 0.5487, 0.8452], ["O", 0.7778, 0.8264, 0.6597], ["O", 0.9009, 0.1261, 0.8057], ["O", 0.6819, 0.342, 0.8029], ["O", 0.7136, 0.7283, 0.5678], ["Al", 0.5566, 0.6557, 0.7181], ["O", 0.7138, 0.0058, 0.825], ["Hf", 0.8926, 0.6682, 0.8195], ["O", 0.0556, 0.6278, 0.8497], ["Hf", 0.5632, 0.4781, 0.8122], ["O", 0.0098, 0.9432, 0.4801], ["O", 0.1352, 0.2625, 0.5537], ["O", 0.8877, 0.2698, 0.5562], ["Hf", 0.7995, 0.0966, 0.5731], ["O", 0.2336, 0.4481, 0.9539], ["O", 0.5036, 0.8266, 0.9645], ["Al", 0.1383, 0.8847, 0.5066], ["O", 0.3981, 0.3787, 0.8037], ["O", 0.2969, 0.9707, 0.9517], ["O", 0.6269, 0.6318, 0.4525], ["O", 0.2937, 0.9553, 0.634], ["O", 0.276, 0.8207, 0.7152], ["O", 0.2941, 0.2486, 0.479], ["O", 0.1471, 0.2333, 0.7926], ["Hf", 0.1608, 0.8822, 0.5986], ["Al", 0.9683, 0.2702, 0.9041], ["Al", 0.5536, 0.0827, 0.5323], ["Hf", 0.7554, 0.2491, 0.7557], ["O", 0.2523, 0.4588, 0.8725], ["O", 0.5141, 0.9157, 0.6332], ["O", 0.2581, 0.8303, 0.4747], ["O", 0.0961, 0.6131, 0.9776], ["O", 0.8134, 0.2548, 0.8798], ["O", 0.1062, 0.7625, 0.5439], ["O", 0.5431, 0.8194, 0.7085], ["O", 0.2083, 0.7813, 0.7977], ["O", 0.9633, 0.4368, 0.8993], ["O", 0.4707, 0.6323, 0.6664], ["Al", 0.8976, 0.8651, 0.6226], ["O", 0.4847, 0.3304, 0.9656], ["O", 0.0241, 0.4723, 0.4968], ["O", 0.7402, 0.4752, 0.5343], ["O", 0.1967, 0.4576, 0.7566], ["O", 0.2346, 0.4311, 0.6361], ["O", 0.1886, 0.7201, 0.9077], ["O", 0.0893, 0.2244, 0.87], ["Al", 0.6096, 0.8901, 0.9231], ["Hf", 0.1262, 0.8145, 0.8546], ["Al", 0.8656, 0.8856, 0.9098], ["O", 0.9897, 0.8789, 0.7467], ["Hf", 0.1225, 0.7555, 0.7407], ["Al", 0.228, 0.2995, 0.6684], ["O", 0.3788, 0.3351, 0.5544]]}, "definitions": "The barrier for holes is the channel's valence edge less the insulator's, and that for electrons is the insulator's conduction edge less the channel's. By our own rule, the glass's valence edge passes over one filled level for every 20 anions, which in oxides usually puts it 0.2 to 0.7 eV under the highest, and with nitrogen can put it further. Its conduction edge passes over up to as many empty levels that are spread over fewer than ten atoms.", "notes_on_the_results": {"why_null": "The main method's barriers for holes are left null, as their mean misses the measurements on this pair by over 1 eV. So are any other method's that miss by as much, and any estimate that is made from them."}, "run_times": ["r²SCAN and HSE06 on the channel's crystal in our DFT code (8 atoms): 26 s on 16 vCPUs (Intel Xeon).", "melt, quench and vibrations of the glass with PET-MAD, 6 runs (110 atoms): 1,183 to 3,055 s each on 4 vCPUs (AMD EPYC, Intel Xeon).", "r²SCAN relaxation of the glass in our DFT code, 6 runs (110 atoms): 103 to 421 s each on 16 vCPUs (AMD EPYC, Intel Xeon).", "levels of the glass in our DFT code, once with HSE06 and twice with dielectric-dependent PBE0, 6 runs (110 atoms): 289 to 497 s each on 16 vCPUs (AMD EPYC).", "melt and quench of the insulator on the channel with PET-MAD, 10 runs (225 atoms): 495 to 1,260 s each on 16 vCPUs (AMD EPYC, Intel Xeon).", "r²SCAN relaxation of the stack in our DFT code, 10 runs (225 atoms): 121 to 373 s each on 16 vCPUs (AMD EPYC, Intel Xeon)."]}